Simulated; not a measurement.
{"material": "NbRh₃ on Si(001)", "family": "metallic compounds on silicon and germanium", "design": {"semiconductor": "Si", "face": "(001)", "contact": "NbRh3"}, "name": "NbRh₃ on Si(001)", "semiconductor": "Si", "semiconductor_face": "(001)", "contact": "NbRh3", "contact_structure": "relaxed from COD 1539040", "contact_space_group": "Pm-3m", "spin": "none, so any magnetic order is left out", "terminating_element": null, "segregated_element": null, "method": "Periodic cells of alternating semiconductor and contact, each with two interfaces and its own orientation of the contact, which takes the strain. The learned potential PET-MAD chose each cell's endings and arrangement. Our DFT code then relaxed all but the semiconductor's middle in r²SCAN (PAW, 480 eV). A barrier joins r²SCAN's Fermi level to the bulk's HSE06 band edges through the electrostatic potential in that middle, with spin–orbit coupling in the valence edge. It and the interface energy are means of the cell's two interfaces. The interface energy is against the bulk semiconductor and the strained contact, whose strain energy is the learned potential's, at the chemical potentials given, and against the pure element for any added atoms. A relaxation has settled once its forces are under 0.12 eV/Å and the next step promises under 0.03 eV, or once they are under 0.35 eV/Å and two steps have gained under 0.03 eV.", "check_against_measurements": {"summary": "This method failed its comparison with measurements on such contacts. Against published barriers of 12 compound contacts on Si and Ge, half of them sputtered nitrides and most with one reading, it was 0.30 eV off (root mean square). The difference between two contacts was 0.36 eV off, which is worse than the 0.26 eV of predicting none, and had the right sign in only 7 of 18 pairs that differ by 0.2 eV or more. Three of the nitrides, including the worst miss, had an amorphous layer at the interface, which the calculation lacks, but it fails without them too. SiGe and interface energies are unchecked. So these values are this method's, and aren't known to be a real contact's.", "properties": {}}, "notes": ["every interface is clean and at 0 K; the search lets the outer 3 to 4 Å of each crystal mix, which for a reactive metal can take up most or all of the contact, as that may be only 11 Å thick", "the search is short and can miss the lowest arrangement, and the barriers have no image lowering or band bending", "the k-mesh is shifted to leave out the zone's centre, so states at a band's very edge aren't sampled; a negative barrier means that the Fermi level lies in the band, and its size is rough", "VASP supplied the band edges' small steps from the k-mesh to the true extrema, and the spin–orbit shift"], "caution": "Some of these results are doubtful; see the notes after them.", "electron_barrier_eV": 0.64, "hole_barrier_eV": 0.47, "hse06_band_gap_eV": 1.12, "interface_energy_J_per_m2": -0.7, "values_are": "means over the cells", "cells_without_a_result": 0, "barrier_standard_error_eV": 0.1, "barrier_standard_error_is": "from the 0.14 eV by which such a contact's cells usually scatter", "chemical_potentials_against_the_elements_eV": {"Si": 0.0, "Nb": -1.15, "Rh": -0.38}, "cells": [{"contact_face": "(100)", "contact_strains_percent": [-0.5, -0.5], "area_angstrom2": 74.0, "formula": "Nb15Rh56Si90", "electron_barrier_eV": 0.65, "hole_barrier_eV": 0.47, "interface_energy_J_per_m2": -0.72, "rough_electron_barriers_at_the_semiconductors_upper_and_lower_faces_from_the_field_in_its_middle_eV": [0.75, 0.55], "depth_of_the_deepest_atom_whose_bonding_differs_from_the_bulks_angstrom": 5.4, "k_mesh": [4, 4, 1], "largest_force_eV_per_angstrom": 0.103, "relaxation_settled": true, "thickest_mixed_layer_angstrom": 3.8, "contact_atoms": 71, "contact_atoms_over_3.6_angstrom_from_the_semiconductors": 29, "structure_from_the_learned_potential": {"lattice_angstrom": [[3.846, 7.693, 0.0], [-7.693, 3.846, 0.0], [-2.439, -0.894, 36.722]], "species": ["Nb", "Nb", "Rh", "Nb", "Rh", "Nb", "Rh", "Rh", "Nb", "Rh", "Si", "Si", "Rh", "Rh", "Si", "Si", "Rh", "Rh", "Rh", "Si", "Rh", "Rh", "Si", "Rh", "Si", "Si", "Si", "Si", "Rh", "Rh", "Si", "Si", "Si", "Si", "Si", "Si", "Si", "Si", "Si", "Si", "Si", "Si", "Si", "Si", "Si", "Si", "Si", "Si", "Si", "Si", "Si", "Si", "Si", "Si", "Si", "Si", "Si", "Si", "Si", "Si", "Si", "Si", "Si", "Si", "Si", "Si", "Si", "Si", "Si", "Si", "Si", "Si", "Si", "Si", "Si", "Si", "Si", "Si", "Si", "Si", "Si", "Si", "Si", "Si", "Si", "Si", "Si", "Si", "Si", "Si", "Si", "Si", "Si", "Si", "Si", "Si", "Si", "Si", "Si", "Si", "Rh", "Si", "Rh", "Rh", "Si", "Si", "Si", "Si", "Si", "Si", "Rh", "Rh", "Rh", "Rh", "Rh", "Rh", "Si", "Rh", "Rh", "Si", "Si", "Rh", "Nb", "Rh", "Rh", "Rh", "Rh", "Nb", "Nb", "Nb", "Nb", "Rh", "Rh", "Rh", "Rh", "Rh", "Rh", "Rh", "Rh", "Rh", "Rh", "Nb", "Nb", "Nb", "Nb", "Nb", "Rh", "Rh", "Rh", "Rh", "Rh", "Rh", "Rh", "Rh", "Rh", "Rh", "Rh", "Rh", "Rh", "Rh", "Rh"], "cartesian_positions_angstrom": [[-1.315, 3.395, -16.021], [-6.7, 4.264, -15.992], [1.332, 3.071, -15.986], [-0.52, 8.754, -15.953], [2.15, 8.444, -15.957], [-3.713, 6.498, -15.944], [-3.3, 9.171, -15.916], [-0.945, 6.098, -15.818], [1.73, 5.777, -15.824], [-4.034, 3.772, -15.31], [-2.062, 9.995, -14.149], [-2.263, 5.117, -14.08], [-4.771, 8.024, -13.864], [3.433, 7.125, -13.84], [-6.168, 6.188, -13.828], [-1.919, 1.655, -13.826], [0.573, 7.483, -13.806], [-2.122, 7.607, -13.774], [-0.068, 4.242, -13.709], [1.68, 5.712, -12.844], [-4.168, 5.45, -12.72], [-4.004, 2.536, -12.676], [-6.023, 4.009, -12.512], [-0.122, 1.746, -12.254], [-1.771, 3.501, -12.094], [-0.721, 8.055, -11.865], [-3.536, 7.659, -11.83], [3.149, 7.31, -11.408], [-1.781, 5.801, -11.381], [0.888, 6.631, -10.954], [-3.899, 5.048, -10.271], [-3.826, 2.572, -10.232], [-3.665, 9.386, -10.162], [0.008, 2.428, -10.009], [-0.104, 4.786, -9.968], [2.026, 5.752, -8.93], [-1.987, 5.72, -8.864], [-5.707, 5.751, -8.853], [-1.968, 1.983, -8.841], [-1.793, 9.637, -8.837], [1.919, 7.689, -7.549], [-1.869, 7.678, -7.533], [-5.735, 7.685, -7.499], [-5.81, 3.851, -7.463], [-1.968, 3.842, -7.425], [0.022, 7.674, -6.139], [-3.892, 3.852, -6.092], [-3.804, 7.704, -6.14], [-7.727, 3.851, -6.123], [0.011, 3.845, -6.129], [0.0, 9.616, -4.76], [-3.846, 5.77, -4.76], [-3.846, 9.616, -4.76], [0.0, 1.923, -4.76], [0.0, 5.77, -4.76], [1.923, 5.77, -3.4], [-1.923, 1.923, -3.4], [-1.923, 5.77, -3.4], [-1.923, 9.616, -3.4], [-5.77, 5.77, -3.4], [1.923, 7.693, -2.04], [-1.923, 3.846, -2.04], [-1.923, 7.693, -2.04], [-5.77, 3.846, -2.04], [-5.77, 7.693, -2.04], [-3.846, 7.693, -0.68], [-7.693, 3.846, -0.68], [0.0, 3.846, -0.68], [0.0, 7.693, -0.68], [-3.846, 3.846, -0.68], [-3.846, 9.616, 0.68], [0.0, 1.923, 0.68], [0.0, 5.77, 0.68], [0.0, 9.616, 0.68], [-3.846, 5.77, 0.68], [-1.923, 5.77, 2.04], [-1.923, 9.616, 2.04], [-5.77, 5.77, 2.04], [1.923, 5.77, 2.04], [-1.923, 1.923, 2.04], [-1.923, 7.693, 3.4], [-5.77, 3.846, 3.4], [-5.77, 7.693, 3.4], [1.923, 7.693, 3.4], [-1.923, 3.846, 3.4], [0.0, 3.846, 4.76], [0.0, 7.693, 4.76], [-3.846, 3.846, 4.76], [-3.846, 7.693, 4.76], [-3.846, 11.539, 4.76], [-2.08, 6.505, 7.485], [-0.05, 5.758, 6.179], [-0.106, 9.623, 6.266], [-3.795, 5.804, 6.036], [-3.708, 9.561, 6.198], [0.008, 1.929, 5.999], [-5.76, 5.734, 7.249], [-1.803, 1.754, 7.403], [1.977, 5.677, 7.458], [-3.246, 8.143, 9.538], [-1.957, 8.998, 7.76], [-5.682, 3.637, 8.256], [-0.243, 5.483, 8.662], [-3.629, 2.663, 8.833], [2.597, 7.762, 8.906], [1.713, 3.513, 8.907], [-1.249, 3.364, 9.054], [-0.5, 7.817, 9.319], [-3.156, 5.162, 9.354], [-3.864, 9.381, 11.623], [2.29, 5.632, 9.875], [-3.12, 11.136, 10.169], [-1.828, 6.283, 11.028], [0.391, 3.554, 10.847], [1.219, 8.401, 10.892], [-4.578, 6.619, 10.776], [-0.403, 1.432, 10.927], [-1.518, 9.056, 11.047], [-2.413, 3.583, 11.139], [-4.816, 4.067, 11.11], [0.5, 6.096, 11.287], [2.003, 4.612, 12.871], [-2.886, 7.667, 13.146], [-2.512, 10.791, 12.972], [-3.528, 5.159, 13.023], [-1.075, 2.153, 13.058], [-0.291, 7.486, 13.084], [2.393, 7.248, 13.151], [-0.868, 4.788, 13.151], [-6.119, 5.762, 13.014], [-3.768, 2.407, 13.113], [0.861, 5.988, 14.976], [-1.486, 9.073, 15.009], [0.087, 0.626, 14.973], [-2.276, 3.677, 15.024], [-4.593, 6.77, 14.953], [-4.142, 9.463, 14.933], [1.226, 8.682, 15.01], [-4.944, 4.077, 15.032], [0.459, 3.32, 14.965], [-1.865, 6.344, 15.061], [2.395, 7.104, 16.909], [-3.813, 2.562, 16.962], [-6.088, 5.62, 16.946], [-0.688, 4.833, 16.946], [-3.02, 7.939, 16.949], [2.016, 4.45, 16.941], [-0.314, 7.53, 16.949], [-2.638, 10.613, 16.962], [-1.086, 2.14, 16.939], [-3.428, 5.243, 16.968], [0.845, 5.979, 18.908], [-1.496, 9.087, 18.911], [0.079, 0.606, 18.9], [-2.256, 3.722, 18.887], [-4.552, 6.752, 18.956], [-4.15, 9.477, 18.965], [1.224, 8.682, 18.87], [-4.963, 4.056, 18.977], [0.447, 3.31, 18.875], [-1.86, 6.378, 18.891]]}, "structure_relaxed_in_r2scan": {"lattice_angstrom": [[3.846, 7.693, 0.0], [-7.693, 3.846, 0.0], [-2.384, -0.889, 36.708]], "species": ["Nb", "Nb", "Rh", "Nb", "Rh", "Nb", "Rh", "Rh", "Nb", "Rh", "Si", "Si", "Rh", "Rh", "Si", "Si", "Rh", "Rh", "Rh", "Si", "Rh", "Rh", "Si", "Rh", "Si", "Si", "Si", "Si", "Rh", "Rh", "Si", "Si", "Si", "Si", "Si", "Si", "Si", "Si", "Si", "Si", "Si", "Si", "Si", "Si", "Si", "Si", "Si", "Si", "Si", "Si", "Si", "Si", "Si", "Si", "Si", "Si", "Si", "Si", "Si", "Si", "Si", "Si", "Si", "Si", "Si", "Si", "Si", "Si", "Si", "Si", "Si", "Si", "Si", "Si", "Si", "Si", "Si", "Si", "Si", "Si", "Si", "Si", "Si", "Si", "Si", "Si", "Si", "Si", "Si", "Si", "Si", "Si", "Si", "Si", "Si", "Si", "Si", "Si", "Si", "Si", "Rh", "Si", "Rh", "Rh", "Si", "Si", "Si", "Si", "Si", "Si", "Rh", "Rh", "Rh", "Rh", "Rh", "Rh", "Si", "Rh", "Rh", "Si", "Si", "Rh", "Nb", "Rh", "Rh", "Rh", "Rh", "Nb", "Nb", "Nb", "Nb", "Rh", "Rh", "Rh", "Rh", "Rh", "Rh", "Rh", "Rh", "Rh", "Rh", "Nb", "Nb", "Nb", "Nb", "Nb", "Rh", "Rh", "Rh", "Rh", "Rh", "Rh", "Rh", "Rh", "Rh", "Rh", "Rh", "Rh", "Rh", "Rh", "Rh"], "cartesian_positions_angstrom": [[-1.364, 3.379, -15.995], [-6.798, 4.225, -15.978], [1.283, 3.06, -15.949], [-0.581, 8.749, -15.925], [2.092, 8.449, -15.907], [-3.745, 6.498, -15.923], [-3.348, 9.16, -15.849], [-0.986, 6.067, -15.772], [1.669, 5.764, -15.822], [-4.123, 3.799, -15.406], [-2.129, 9.983, -14.059], [-2.326, 5.089, -14.024], [-4.825, 8.006, -13.803], [3.364, 7.111, -13.816], [-6.165, 6.099, -13.853], [-1.853, 1.655, -13.754], [0.556, 7.534, -13.786], [-2.166, 7.594, -13.762], [-0.131, 4.138, -13.727], [1.544, 5.682, -12.857], [-4.246, 5.419, -12.695], [-3.986, 2.529, -12.69], [-6.026, 3.896, -12.31], [-0.042, 1.729, -12.211], [-1.774, 3.464, -12.03], [-0.756, 8.064, -11.867], [-3.548, 7.634, -11.805], [3.117, 7.304, -11.418], [-1.808, 5.796, -11.334], [0.861, 6.629, -10.939], [-3.89, 5.048, -10.233], [-3.8, 2.6, -10.232], [-3.655, 9.378, -10.161], [0.022, 2.435, -9.986], [-0.097, 4.792, -9.93], [2.037, 5.736, -8.919], [-1.994, 5.74, -8.84], [-5.695, 5.75, -8.832], [-1.956, 1.972, -8.84], [-1.772, 9.623, -8.846], [1.925, 7.679, -7.548], [-1.862, 7.688, -7.516], [-5.735, 7.683, -7.481], [-5.803, 3.84, -7.462], [-1.967, 3.828, -7.425], [0.03, 7.674, -6.134], [-3.885, 3.853, -6.094], [-3.803, 7.709, -6.134], [-7.725, 3.849, -6.123], [0.005, 3.843, -6.126], [0.0, 9.616, -4.76], [-3.846, 5.77, -4.76], [-3.846, 9.616, -4.76], [0.0, 1.923, -4.76], [0.0, 5.77, -4.76], [1.923, 5.77, -3.4], [-1.923, 1.923, -3.4], [-1.923, 5.77, -3.4], [-1.923, 9.616, -3.4], [-5.77, 5.77, -3.4], [1.923, 7.693, -2.04], [-1.923, 3.846, -2.04], [-1.923, 7.693, -2.04], [-5.77, 3.846, -2.04], [-5.77, 7.693, -2.04], [-3.846, 7.693, -0.68], [-7.693, 3.846, -0.68], [0.0, 3.846, -0.68], [0.0, 7.693, -0.68], [-3.846, 3.846, -0.68], [-3.846, 9.616, 0.68], [0.0, 1.923, 0.68], [0.0, 5.77, 0.68], [0.0, 9.616, 0.68], [-3.846, 5.77, 0.68], [-1.923, 5.77, 2.04], [-1.923, 9.616, 2.04], [-5.77, 5.77, 2.04], [1.923, 5.77, 2.04], [-1.923, 1.923, 2.04], [-1.923, 7.693, 3.4], [-5.77, 3.846, 3.4], [-5.77, 7.693, 3.4], [1.923, 7.693, 3.4], [-1.923, 3.846, 3.4], [0.0, 3.846, 4.76], [0.0, 7.693, 4.76], [-3.846, 3.846, 4.76], [-3.846, 7.693, 4.76], [-3.846, 11.539, 4.76], [-2.05, 6.555, 7.459], [-0.099, 5.763, 6.145], [-0.104, 9.611, 6.257], [-3.78, 5.808, 6.043], [-3.719, 9.567, 6.201], [0.022, 1.927, 5.994], [-5.745, 5.777, 7.231], [-1.796, 1.712, 7.371], [1.936, 5.718, 7.434], [-3.268, 8.159, 9.549], [-1.996, 9.018, 7.806], [-5.557, 3.668, 8.194], [-0.228, 5.528, 8.61], [-3.536, 2.602, 8.751], [2.58, 7.784, 8.98], [1.724, 3.454, 8.951], [-1.199, 3.378, 9.065], [-0.457, 7.836, 9.333], [-3.154, 5.13, 9.355], [-3.93, 9.396, 11.622], [2.284, 5.596, 9.816], [-3.04, 10.976, 10.022], [-1.789, 6.238, 11.024], [0.383, 3.468, 10.874], [1.239, 8.442, 10.958], [-4.553, 6.572, 10.802], [-0.286, 1.261, 10.988], [-1.544, 8.963, 11.098], [-2.421, 3.606, 11.128], [-4.851, 4.053, 11.104], [0.544, 6.11, 11.302], [2.014, 4.572, 12.934], [-2.898, 7.698, 13.176], [-2.562, 10.782, 12.954], [-3.498, 5.174, 13.032], [-1.069, 2.136, 13.057], [-0.301, 7.487, 13.102], [2.355, 7.232, 13.196], [-0.847, 4.756, 13.143], [-6.095, 5.741, 13.089], [-3.769, 2.425, 13.103], [0.865, 5.986, 15.007], [-1.486, 9.068, 15.016], [0.085, 0.619, 14.984], [-2.269, 3.667, 15.026], [-4.59, 6.766, 14.98], [-4.14, 9.461, 14.967], [1.221, 8.674, 15.018], [-4.949, 4.064, 15.018], [0.457, 3.312, 14.986], [-1.874, 6.34, 15.052], [2.388, 7.112, 16.934], [-3.803, 2.55, 16.971], [-6.084, 5.602, 16.96], [-0.701, 4.819, 16.966], [-3.022, 7.928, 16.957], [2.004, 4.449, 16.96], [-0.33, 7.522, 16.967], [-2.633, 10.607, 16.97], [-1.08, 2.132, 16.962], [-3.428, 5.224, 16.985], [0.842, 5.972, 18.931], [-1.512, 9.081, 18.94], [0.091, 0.592, 18.936], [-2.253, 3.704, 18.903], [-4.548, 6.747, 18.995], [-4.159, 9.475, 18.988], [1.217, 8.676, 18.9], [-4.952, 4.047, 18.991], [0.46, 3.303, 18.896], [-1.872, 6.376, 18.922]]}}, {"contact_face": "(100)", "contact_strains_percent": [-0.5, -0.5], "area_angstrom2": 59.2, "formula": "Nb12Rh48Si72", "electron_barrier_eV": 0.64, "hole_barrier_eV": 0.48, "interface_energy_J_per_m2": -0.68, "k_mesh": [4, 4, 1], "largest_force_eV_per_angstrom": 0.082, "relaxation_settled": true, "thickest_mixed_layer_angstrom": 3.2, "contact_atoms": 60, "contact_atoms_over_3.6_angstrom_from_the_semiconductors": 30, "structure_from_the_learned_potential": {"lattice_angstrom": [[7.693, 0.0, 0.0], [0.0, 7.693, 0.0], [3.841, -1.847, 37.757]], "species": ["Rh", "Rh", "Rh", "Rh", "Si", "Rh", "Rh", "Rh", "Si", "Si", "Si", "Si", "Si", "Rh", "Rh", "Si", "Rh", "Rh", "Rh", "Si", "Si", "Si", "Si", "Si", "Si", "Si", "Si", "Si", "Si", "Si", "Si", "Si", "Si", "Si", "Si", "Si", "Si", "Si", "Si", "Si", "Si", "Si", "Si", "Si", "Si", "Si", "Si", "Si", "Si", "Si", "Si", "Si", "Si", "Si", "Si", "Si", "Si", "Si", "Si", "Si", "Si", "Si", "Si", "Si", "Si", "Si", "Si", "Si", "Si", "Si", "Si", "Si", "Si", "Si", "Si", "Si", "Si", "Si", "Si", "Si", "Si", "Si", "Si", "Si", "Rh", "Rh", "Rh", "Rh", "Rh", "Rh", "Rh", "Rh", "Nb", "Nb", "Nb", "Nb", "Rh", "Rh", "Rh", "Rh", "Rh", "Rh", "Rh", "Rh", "Rh", "Rh", "Rh", "Rh", "Nb", "Nb", "Nb", "Nb", "Rh", "Rh", "Rh", "Rh", "Rh", "Rh", "Rh", "Rh", "Rh", "Rh", "Rh", "Rh", "Nb", "Nb", "Nb", "Nb", "Rh", "Rh", "Rh", "Rh"], "cartesian_positions_angstrom": [[3.849, 3.77, -14.671], [7.697, 7.605, -14.522], [2.01, 5.869, -14.515], [5.69, 5.868, -14.514], [3.85, 7.47, -14.599], [7.693, 3.748, -14.401], [5.776, 1.751, -14.348], [1.92, 1.755, -14.351], [3.847, 1.95, -13.106], [2.0, 3.917, -13.082], [5.694, 3.919, -13.079], [6.106, 7.555, -12.651], [1.598, 7.555, -12.655], [3.845, 5.334, -12.55], [7.697, 5.743, -12.489], [7.696, 3.45, -11.767], [3.853, 0.08, -11.734], [5.797, 2.073, -11.39], [1.908, 2.072, -11.391], [3.854, 3.66, -10.995], [7.699, 0.989, -10.313], [7.695, 6.264, -10.21], [3.849, 5.931, -10.156], [3.849, 1.472, -9.891], [1.891, 5.802, -8.862], [5.806, 5.804, -8.862], [5.931, 1.896, -8.849], [1.766, 1.894, -8.847], [5.813, 3.86, -7.528], [1.882, 3.859, -7.529], [1.918, 7.672, -7.456], [5.783, 7.674, -7.457], [3.847, 3.835, -6.171], [3.85, 0.013, -6.111], [0.002, 3.847, -6.118], [0.003, -0.002, -6.099], [3.846, 5.77, -4.76], [3.846, 1.923, -4.76], [0.0, 5.77, -4.76], [0.0, 1.923, -4.76], [5.77, 1.923, -3.4], [5.77, 5.77, -3.4], [1.923, 1.923, -3.4], [1.923, 5.77, -3.4], [5.77, 3.846, -2.04], [5.77, 7.693, -2.04], [1.923, 3.846, -2.04], [1.923, 7.693, -2.04], [0.0, 0.0, -0.68], [0.0, 3.846, -0.68], [3.846, 0.0, -0.68], [3.846, 3.846, -0.68], [0.0, 1.923, 0.68], [0.0, 5.77, 0.68], [3.846, 1.923, 0.68], [3.846, 5.77, 0.68], [1.923, 5.77, 2.04], [1.923, 1.923, 2.04], [5.77, 5.77, 2.04], [5.77, 1.923, 2.04], [1.923, 7.693, 3.4], [1.923, 3.846, 3.4], [5.77, 7.693, 3.4], [5.77, 3.846, 3.4], [3.846, 3.846, 4.76], [3.846, 0.0, 4.76], [0.0, 3.846, 4.76], [0.0, 0.0, 4.76], [3.845, 5.769, 6.124], [3.845, 1.922, 6.124], [7.691, 5.769, 6.124], [7.691, 1.922, 6.124], [1.921, 1.917, 7.486], [1.921, 5.764, 7.486], [5.768, 1.917, 7.486], [5.768, 5.764, 7.486], [1.922, 3.84, 8.834], [5.769, 3.84, 8.834], [1.922, 7.686, 8.834], [5.769, 7.686, 8.834], [3.843, 3.84, 10.185], [7.689, 3.841, 10.186], [3.843, 7.687, 10.185], [7.689, 7.686, 10.186], [5.766, 3.839, 11.51], [1.92, 7.686, 11.51], [1.92, 3.839, 11.51], [5.766, 7.686, 11.51], [7.689, 1.917, 11.593], [3.843, 1.917, 11.593], [3.843, 5.763, 11.592], [7.689, 5.763, 11.593], [1.916, 1.918, 13.443], [5.762, 5.765, 13.442], [5.764, 1.918, 13.443], [1.919, 5.765, 13.442], [3.841, 3.841, 13.535], [7.688, 3.843, 13.534], [7.688, 7.687, 13.535], [3.841, 7.689, 13.535], [1.918, 3.841, 15.453], [1.919, 7.689, 15.455], [5.766, 3.84, 15.453], [5.765, 7.689, 15.455], [3.841, 1.918, 15.463], [3.841, 5.766, 15.462], [7.687, 1.918, 15.459], [7.687, 5.764, 15.467], [1.922, 1.918, 17.37], [1.902, 5.765, 17.36], [5.759, 1.918, 17.37], [5.779, 5.765, 17.36], [3.841, 3.846, 17.393], [3.841, 7.685, 17.406], [7.688, 3.828, 17.403], [7.687, 7.702, 17.404], [1.924, 3.83, 19.34], [1.913, 7.703, 19.352], [5.759, 3.83, 19.34], [5.77, 7.702, 19.352], [3.841, 1.921, 19.344], [3.841, 5.765, 19.334], [7.687, 1.907, 19.375], [7.687, 5.77, 19.306], [1.937, 1.914, 21.267], [1.99, 5.778, 21.185], [5.743, 1.913, 21.267], [5.69, 5.779, 21.185], [3.842, 3.809, 21.328], [3.84, 7.724, 21.335], [7.688, 3.92, 21.242], [7.687, 7.538, 21.377]]}, "structure_relaxed_in_r2scan": {"lattice_angstrom": [[7.693, 0.0, 0.0], [0.0, 7.693, 0.0], [3.839, -1.84, 37.755]], "species": ["Rh", "Rh", "Rh", "Rh", "Si", "Rh", "Rh", "Rh", "Si", "Si", "Si", "Si", "Si", "Rh", "Rh", "Si", "Rh", "Rh", "Rh", "Si", "Si", "Si", "Si", "Si", "Si", "Si", "Si", "Si", "Si", "Si", "Si", "Si", "Si", "Si", "Si", "Si", "Si", "Si", "Si", "Si", "Si", "Si", "Si", "Si", "Si", "Si", "Si", "Si", "Si", "Si", "Si", "Si", "Si", "Si", "Si", "Si", "Si", "Si", "Si", "Si", "Si", "Si", "Si", "Si", "Si", "Si", "Si", "Si", "Si", "Si", "Si", "Si", "Si", "Si", "Si", "Si", "Si", "Si", "Si", "Si", "Si", "Si", "Si", "Si", "Rh", "Rh", "Rh", "Rh", "Rh", "Rh", "Rh", "Rh", "Nb", "Nb", "Nb", "Nb", "Rh", "Rh", "Rh", "Rh", "Rh", "Rh", "Rh", "Rh", "Rh", "Rh", "Rh", "Rh", "Nb", "Nb", "Nb", "Nb", "Rh", "Rh", "Rh", "Rh", "Rh", "Rh", "Rh", "Rh", "Rh", "Rh", "Rh", "Rh", "Nb", "Nb", "Nb", "Nb", "Rh", "Rh", "Rh", "Rh"], "cartesian_positions_angstrom": [[3.85, 3.75, -14.667], [7.696, 7.633, -14.542], [2.002, 5.845, -14.543], [5.698, 5.845, -14.542], [3.85, 7.434, -14.63], [7.696, 3.747, -14.438], [5.758, 1.767, -14.371], [1.942, 1.766, -14.371], [3.851, 1.941, -13.081], [1.991, 3.913, -13.075], [5.708, 3.914, -13.076], [6.08, 7.545, -12.704], [1.622, 7.545, -12.704], [3.849, 5.347, -12.573], [7.697, 5.766, -12.522], [7.696, 3.536, -11.671], [3.851, 0.059, -11.697], [5.792, 2.063, -11.408], [1.909, 2.062, -11.408], [3.851, 3.687, -11.004], [7.696, 0.983, -10.283], [7.696, 6.25, -10.235], [3.849, 5.888, -10.136], [3.85, 1.497, -9.894], [1.881, 5.789, -8.866], [5.817, 5.789, -8.865], [5.942, 1.898, -8.851], [1.757, 1.898, -8.851], [5.812, 3.851, -7.519], [1.884, 3.852, -7.52], [1.923, 7.665, -7.459], [5.774, 7.665, -7.459], [3.848, 3.836, -6.17], [3.848, 0.013, -6.112], [0.002, 3.844, -6.114], [0.002, 0.003, -6.106], [3.846, 5.77, -4.76], [3.846, 1.923, -4.76], [0.0, 5.77, -4.76], [0.0, 1.923, -4.76], [5.77, 1.923, -3.4], [5.77, 5.77, -3.4], [1.923, 1.923, -3.4], [1.923, 5.77, -3.4], [5.77, 3.846, -2.04], [5.77, 7.693, -2.04], [1.923, 3.846, -2.04], [1.923, 7.693, -2.04], [0.0, 0.0, -0.68], [0.0, 3.846, -0.68], [3.846, 0.0, -0.68], [3.846, 3.846, -0.68], [0.0, 1.923, 0.68], [0.0, 5.77, 0.68], [3.846, 1.923, 0.68], [3.846, 5.77, 0.68], [1.923, 5.77, 2.04], [1.923, 1.923, 2.04], [5.77, 5.77, 2.04], [5.77, 1.923, 2.04], [1.923, 7.693, 3.4], [1.923, 3.846, 3.4], [5.77, 7.693, 3.4], [5.77, 3.846, 3.4], [3.846, 3.846, 4.76], [3.846, 0.0, 4.76], [0.0, 3.846, 4.76], [0.0, 0.0, 4.76], [3.846, 5.769, 6.132], [3.846, 1.923, 6.132], [7.692, 5.77, 6.132], [7.692, 1.922, 6.132], [1.922, 1.92, 7.5], [1.922, 5.766, 7.499], [5.768, 1.92, 7.5], [5.768, 5.766, 7.499], [1.921, 3.843, 8.846], [5.769, 3.843, 8.846], [1.921, 7.689, 8.848], [5.768, 7.689, 8.848], [3.844, 3.837, 10.189], [7.691, 3.841, 10.191], [3.844, 7.687, 10.191], [7.691, 7.684, 10.191], [5.766, 3.841, 11.514], [1.92, 7.687, 11.511], [1.922, 3.841, 11.514], [5.768, 7.687, 11.511], [7.69, 1.917, 11.615], [3.844, 1.916, 11.618], [3.844, 5.763, 11.614], [7.69, 5.762, 11.615], [1.919, 1.916, 13.415], [5.764, 5.762, 13.413], [5.768, 1.916, 13.415], [1.923, 5.762, 13.413], [3.843, 3.839, 13.522], [7.69, 3.84, 13.527], [7.69, 7.683, 13.528], [3.843, 7.688, 13.521], [1.92, 3.84, 15.451], [1.92, 7.685, 15.453], [5.766, 3.84, 15.451], [5.767, 7.685, 15.453], [3.843, 1.918, 15.442], [3.843, 5.765, 15.452], [7.69, 1.915, 15.444], [7.69, 5.764, 15.454], [1.928, 1.916, 17.334], [1.904, 5.762, 17.332], [5.758, 1.917, 17.333], [5.782, 5.762, 17.332], [3.843, 3.847, 17.38], [3.843, 7.688, 17.384], [7.69, 3.827, 17.384], [7.689, 7.7, 17.388], [1.928, 3.831, 19.328], [1.916, 7.702, 19.339], [5.758, 3.83, 19.328], [5.77, 7.702, 19.339], [3.843, 1.918, 19.326], [3.843, 5.764, 19.333], [7.69, 1.906, 19.338], [7.689, 5.761, 19.303], [1.942, 1.921, 21.227], [1.988, 5.778, 21.16], [5.744, 1.921, 21.227], [5.697, 5.778, 21.159], [3.843, 3.825, 21.326], [3.843, 7.707, 21.324], [7.689, 3.883, 21.217], [7.689, 7.558, 21.35]]}}], "notes_on_the_results": {"notes": ["the chemical potentials given are in the middle of the range that the two crystals allow; the search could add or remove atoms at those, as if from a reservoir, and the interface energy includes what that gained; had the two crystals been their only source, with pure elements left over, the same cells would give about −0.2 J/m², or less if those elements reacted in turn", "in all of its cells the two crystals have mixed, so the interface isn't abrupt: the barrier there is that of the mixed layer found, and not of the contact's own crystal and face, and the interface energy includes the heat of that reaction, as far as this thin cell and short search let it go"]}, "run_times": ["structure search with the learned potential PET-MAD, 3 runs (127 to 161 atoms): 629 to 715 s each on 16 vCPUs (AMD EPYC).", "r²SCAN relaxation in our DFT code, 2 runs (132 to 161 atoms): 115 to 415 s each on 16 vCPUs (AMD EPYC, Intel Xeon).", "r²SCAN single point in our DFT code (161 atoms): 1,053 s on 16 vCPUs (AMD EPYC).", "r²SCAN single point in our DFT code (132 atoms): 128 s on 16 vCPUs (AMD EPYC)."]}